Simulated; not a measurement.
{"formula": "InBr2", "space_group": "Pnna", "property": "electric field gradients and quadrupole couplings", "method": {"name": "r²SCAN+rVV10", "program": "dft", "known_error": "In our tests on 74 crystals, 83 quadrupole couplings of various elements lay typically 10% from the measured ones, and within 25% four times in five, though small ones can be far off."}, "notes": ["The gradients are for atoms at rest. Vzz is the tensor's principal value of largest size. A coupling is the size of eQVzz/h, for the isotope's tabulated quadrupole moment Q (Stone, IAEA, INDC(NDS)-0833, 2021). A site's number counts its element's sites in the structure's order.", "Spin–orbit coupling is left out, which can move the gradients at and beside In. In our tests it moved some heavy elements' by next to nothing, and Bi's in Bi₂Se₃ by over half.", "The remaining notes are on the crystal's structure and ground state.", "The gap of a halide in r²SCAN+rVV10 is typically 25 to 35% too narrow, by our tests."], "values": {"sites": {"In1": {"Vzz_1e21_V_per_m2": -3.26, "asymmetry": 0.5, "isotope": "115In", "quadrupole_coupling_size_MHz": 60.8, "highest_NQR_line_MHz": 9.93}, "In2": {"Vzz_1e21_V_per_m2": -0.97, "asymmetry": 0.6, "isotope": "115In", "quadrupole_coupling_size_MHz": 18.0, "highest_NQR_line_MHz": 2.92}, "Br1": {"Vzz_1e21_V_per_m2": 35.0, "asymmetry": 0.11, "Vzz_axis": "towards a neighbouring In", "isotope": "79Br", "quadrupole_coupling_size_MHz": 261, "highest_NQR_line_MHz": 131}, "Br2": {"Vzz_1e21_V_per_m2": 33.7, "asymmetry": 0.3, "Vzz_axis": "towards a neighbouring In", "isotope": "79Br", "quadrupole_coupling_size_MHz": 252, "highest_NQR_line_MHz": 128}}}, "structure": {"cell": {"a": 7.909, "b": 10.144, "c": 10.335}, "sites": [["In", "4c", 0.25, 0, 0.1809], ["In", "4d", 0.6742, 0.25, 0.25], ["Br", "8e", 0.0031, 0.5498, 0.8218], ["Br", "8e", 0.1528, 0.6919, 0.4556]], "relaxed_in": "r²SCAN+rVV10", "starting_structure": "a calculated one from the Materials Project"}, "ground_state": {"method": "r²SCAN+rVV10", "program": "dft", "energy_above_hull_meV_per_atom": 29, "magnetic_order": "none"}, "notes_on_the_results": {"notes": ["By Löwdin's projections, Br1's p orbital along the axis of Vzz holds 1.57 electrons, and the two across it 1.88 each on average; Br2's p orbital along the axis of Vzz holds 1.58 electrons, and the two across it 1.87 each on average. These counts move charge from anions to cations, so they compare only between sites with like neighbours, and to about 0.03 electron. In our tests such counts followed large changes of a gradient, but not always those of about 10%."]}, "run_times": {"this_property": ["r²SCAN+rVV10 single point with electric field gradients (24 atoms, 54 k-points): 15 s on 16 vCPUs (AMD EPYC).", "r²SCAN+rVV10 single point (24 atoms, 54 k-points): 23 s on 16 vCPUs (AMD EPYC).", "Together these used 10 vCPU-minutes."]}}